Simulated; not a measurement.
{"formula": "AgCd2GaS4", "space_group": "Pmn2_1", "property": "the gap and the moments in a hybrid functional", "method": {"name": "a hybrid functional, starting from the crystal as relaxed in r²SCAN", "program": "dft", "settings": {"hybrid": "B3LYP"}, "run_in": "B3LYP", "as_run": ["The DFT code calculated the crystal as relaxed in r²SCAN, with no atom moved, in B3LYP, which has 20% exact exchange at every range, with parameters fitted to molecules."], "in_general": "Bands and any moments are made self-consistent in the hybrid from the ground state's magnetic order, with atoms held and without spin–orbit coupling. The less a crystal screens, the more exact exchange it needs. In our tests against 125 nonmagnetic solids' measured gaps, HSE06 was mostly nearer where PBE0 gave under 5 eV, which averaged 0.5 too wide. PBE0 was nearer above. Beyond 6.5 eV both fell short. The DFT code gives the levels and the moments, and our own scripts find the band edges among them."}, "notes": ["The DFT code calculated the crystal as relaxed in r²SCAN, with no atom moved, in B3LYP, which has 20% exact exchange at every range, with parameters fitted to molecules."], "structure": {"cell": {"a": 8.178, "b": 6.926, "c": 6.631}, "sites": [["Ag", "2a", 0, 0.1596, 0], ["Cd", "4b", 0.2472, 0.3239, 0.496], ["Ga", "2a", 0, 0.8228, 0.4998], ["S", "2a", 0, 0.1338, 0.6146], ["S", "2a", 0, 0.8201, 0.1557], ["S", "4b", 0.2324, 0.6749, 0.6125]], "relaxed_in": "r²SCAN", "starting_structure": "a measured one from the Crystallography Open Database"}, "values": {"band_gap_by_B3LYP_in_eV": 2.47}, "notes_on_the_results": {"notes": ["Band gap (B3LYP): 2.47 eV, direct, at Γ. r²SCAN's own gap is 1.59 eV, and direct."]}, "run_times": {"this_calculation": ["B3LYP single point with band energies (16 atoms, 36 k-points, bands at 4 k-points): 2.3 min on 16 vCPUs (Intel Xeon)."]}}